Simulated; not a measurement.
{"formula": "C10H20Cl2CuN4O10", "space_group": "P-1", "property": "electric field gradients and quadrupole couplings", "method": {"name": "r²SCAN+rVV10", "program": "dft", "known_error": "In our tests on 74 crystals, none a known magnet or with a U, 83 quadrupole couplings lay typically 10% from the measured ones, but small ones can be far off, and in four salts with nearly degenerate d orbitals Fe's Mössbauer splittings were mostly 1.6 to 3 times too large."}, "notes": ["The gradients are for atoms at rest. Vzz is the tensor's principal value of largest size. A coupling is the size of eQVzz/h, for the isotope's tabulated quadrupole moment Q (Stone, IAEA, INDC(NDS)-0833, 2021). A site's number counts its element's sites in the structure's order.", "The gradients are those of the magnetic state, whose order, uneven filling of the orbitals or slight distortion can give a site a gradient or an asymmetry that the structure's symmetry forbids. Where it makes a site's atoms differ, the largest is given. An NQR line leaves out the hyperfine field of that order, which would split it.", "Our tests had no ²H, and no ¹⁴N in a molecule. Where water or a CH₃, NH₃ or NH₄ group turns, a measured coupling is an average, and can be far smaller.", "The remaining notes are on the crystal's structure and ground state.", "r²SCAN binds monovalent Cu in oxides too weakly against divalent Cu and the metal, by about 0.1 eV for each Cu atom in our test against measurement. So it makes Cu₂O unstable against CuO and Cu, though the real one is stable.", "Without a U, the gap in r²SCAN+rVV10 of a compound with moments on an open d shell can be several times too narrow.", "r²SCAN+rVV10 can choose the wrong magnetic order, or give one to a crystal that really has none."], "caution": "Some of these results are doubtful; see the notes after them.", "structure": {"cell": {"a": 6.734, "b": 8.092, "c": 8.85, "alpha": 102.72, "beta": 110.32, "gamma": 97.95}, "sites": [["N", "2i", 0.0452, 0.2134, 0.934], ["N", "2i", 0.0984, 0.6702, 0.2915], ["H", "2i", 0.1125, 0.294, 0.4356], ["H", "2i", 0.1721, 0.8027, 0.8453], ["H", "2i", 0.1966, 0.1244, 0.4126], ["H", "2i", 0.228, 0.5878, 0.5026], ["H", "2i", 0.2776, 1.0011, 0.8632], ["H", "2i", 0.2653, 0.8175, 0.5426], ["H", "2i", 0.3053, 0.1678, 0.686], ["H", "2i", 0.3546, 0.6115, 1.0135], ["H", "2i", 0.4258, 0.7086, 0.4508], ["H", "2i", 0.5074, 0.0932, 0.7585], ["Cu", "1a", 0, 0, 0], ["C", "2i", 0.0633, 0.4837, 0.7875], ["C", "2i", 0.108, 0.804, 0.2198], ["C", "2i", 0.206, 0.3578, 0.0101], ["C", "2i", 0.2239, 0.4955, 0.9468], ["C", "2i", 0.2664, 0.6977, 0.4581], ["O", "2i", 0.0604, 0.6023, 0.7176], ["O", "2i", 0.1748, 0.214, 0.4949], ["O", "2i", 0.218, 0.9244, 0.9194], ["O", "2i", 0.2561, 0.9397, 0.2945], ["O", "2i", 0.3887, 0.1323, 0.7836], ["Cl", "2i", 0.3956, 0.3607, 0.2013]], "relaxed_in": "r²SCAN+rVV10", "starting_structure": "a measured one from the Crystallography Open Database"}, "values": {"sites": {"N1": {"Vzz_1e21_V_per_m2": 5.18, "asymmetry": 0.06, "isotope": "14N", "quadrupole_coupling_size_MHz": 2.56, "highest_NQR_line_MHz": 1.96}, "N2": {"Vzz_1e21_V_per_m2": -6.47, "asymmetry": 0.04, "isotope": "14N", "quadrupole_coupling_size_MHz": 3.2, "highest_NQR_line_MHz": 2.43}, "H1": {"Vzz_1e21_V_per_m2": 3.88, "asymmetry": 0.12, "isotope": "2H", "quadrupole_coupling_size_MHz": 0.268, "highest_NQR_line_MHz": 0.209}, "H2": {"Vzz_1e21_V_per_m2": 2.91, "asymmetry": 0.13, "isotope": "2H", "quadrupole_coupling_size_MHz": 0.201, "highest_NQR_line_MHz": 0.157}, "H3": {"Vzz_1e21_V_per_m2": 3.7, "asymmetry": 0.13, "isotope": "2H", "quadrupole_coupling_size_MHz": 0.256, "highest_NQR_line_MHz": 0.2}, "H4": {"Vzz_1e21_V_per_m2": 2.81, "asymmetry": 0.09, "isotope": "2H", "quadrupole_coupling_size_MHz": 0.194, "highest_NQR_line_MHz": 0.15}, "H5": {"Vzz_1e21_V_per_m2": 2.64, "asymmetry": 0.14, "isotope": "2H", "quadrupole_coupling_size_MHz": 0.183, "highest_NQR_line_MHz": 0.143}, "H6": {"Vzz_1e21_V_per_m2": 2.75, "asymmetry": 0.09, "isotope": "2H", "quadrupole_coupling_size_MHz": 0.19, "highest_NQR_line_MHz": 0.147}, "H7": {"Vzz_1e21_V_per_m2": 3.43, "asymmetry": 0.14, "isotope": "2H", "quadrupole_coupling_size_MHz": 0.237, "highest_NQR_line_MHz": 0.186}, "H8": {"Vzz_1e21_V_per_m2": 2.76, "asymmetry": 0.1, "isotope": "2H", "quadrupole_coupling_size_MHz": 0.191, "highest_NQR_line_MHz": 0.148}, "H9": {"Vzz_1e21_V_per_m2": 2.68, "asymmetry": 0.09, "isotope": "2H", "quadrupole_coupling_size_MHz": 0.185, "highest_NQR_line_MHz": 0.143}, "H10": {"Vzz_1e21_V_per_m2": 3.71, "asymmetry": 0.1, "isotope": "2H", "quadrupole_coupling_size_MHz": 0.257, "highest_NQR_line_MHz": 0.199}, "Cu": {"Vzz_1e21_V_per_m2": -6.97, "asymmetry": 0.42, "Vzz_axis": "at 84° to its shortest bond (to N)", "isotope": "63Cu", "quadrupole_coupling_size_MHz": 37.1, "highest_NQR_line_MHz": 19.1}, "C1": {"Vzz_1e21_V_per_m2": -2.86, "asymmetry": 0.96}, "C2": {"Vzz_1e21_V_per_m2": 2.15, "asymmetry": 0.63}, "C3": {"Vzz_1e21_V_per_m2": -3.05, "asymmetry": 0.23}, "C4": {"Vzz_1e21_V_per_m2": -0.78, "asymmetry": 0.27}, "C5": {"Vzz_1e21_V_per_m2": 4.01, "asymmetry": 0.11}, "O1": {"Vzz_1e21_V_per_m2": -12.6, "asymmetry": 0.77, "isotope": "17O", "quadrupole_coupling_size_MHz": 7.8, "highest_NQR_line_MHz": 2.14}, "O2": {"Vzz_1e21_V_per_m2": -14.7, "asymmetry": 0.76, "isotope": "17O", "quadrupole_coupling_size_MHz": 9.09, "highest_NQR_line_MHz": 2.5}, "O3": {"Vzz_1e21_V_per_m2": -11.9, "asymmetry": 0.54, "isotope": "17O", "quadrupole_coupling_size_MHz": 7.35, "highest_NQR_line_MHz": 2.1}, "O4": {"Vzz_1e21_V_per_m2": -13.7, "asymmetry": 0.65, "isotope": "17O", "quadrupole_coupling_size_MHz": 8.51, "highest_NQR_line_MHz": 2.39}, "O5": {"Vzz_1e21_V_per_m2": -13.3, "asymmetry": 0.82, "isotope": "17O", "quadrupole_coupling_size_MHz": 8.22, "highest_NQR_line_MHz": 2.24}, "Cl": {"Vzz_1e21_V_per_m2": 35.2, "asymmetry": 0.16, "isotope": "35Cl", "quadrupole_coupling_size_MHz": 69.6, "highest_NQR_line_MHz": 34.9}}}, "ground_state": {"method": "r²SCAN+rVV10", "program": "dft", "energy_above_hull_meV_per_atom": 168, "magnetic_order": "ferromagnetic", "kind_of_order_is_decided_in_this_method": false}, "notes_on_the_results": {"notes": ["By Löwdin's projections, Cu's d orbitals hold 9.29 electrons, and dxy + dx²−y² − (dxz + dyz)/2 − dz² is −0.60, with z along the axis of Vzz. These counts move charge from anions to cations, so they compare only between sites with like neighbours, and to about 0.03 electron. A positive imbalance makes Vzz more positive, but uneven p orbitals, which aren't counted, often outweigh it.", "Where the asymmetry is near 1, Vzz's sign and axis say little.", "The remaining notes are on the crystal's structure and ground state.", "Its volume ends 8% smaller than in the measured structure from which it began. The calculation leaves out thermal and zero-point expansion.", "The magnetic order is undecided, since the lowest states are too close to rank with confidence.", "The gap depends on the order: in r²SCAN+rVV10 and on the same k-points, another state, with opposed spins and no net moment, has a gap that is 0.08 eV wider."]}, "run_times": {"this_property": ["r²SCAN+rVV10 single point with electric field gradients (47 atoms, 96 k-points, spin-polarised): 69 s on 16 vCPUs (AMD EPYC).", "r²SCAN+rVV10 single point (47 atoms, 96 k-points, spin-polarised): 82 s on 16 vCPUs (AMD EPYC).", "Together these used 40 vCPU-minutes."]}}